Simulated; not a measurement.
{"formula": "Mg2PtIrO8", "space_group": "Cmmm", "property": "magnetic moments under pressure", "method": {"name": "r²SCAN, from cells of slightly less and more volume with the shape and atoms relaxed, at 0 K", "program": "dft", "known_error": "In our tests of r²SCAN on three strongly magnetic metals, the net moment's fall with pressure was within 12% of the measured one in two of them, but three times too small in YFe₂, and in 29 crystals whose d ln m/d ln V was 1 or more, another meta-GGA found no magnetic order in half, and typically differed by a factor of two in the rest."}, "notes": ["The values leave out spin–orbit coupling.", "The remaining notes are on the crystal's structure and ground state.", "Without a U, r²SCAN can turn an insulating oxide or halide with moments into a metal.", "r²SCAN can give a metal moments that are too large, or that the real one lacks, and can choose the wrong order."], "caution": "The crystal's structure or ground state is in some doubt; see the notes after the results.", "structure": {"cell": {"a": 6.42, "b": 6.58, "c": 6.187}, "sites": [["Mg", "4k", 0, 0, 0.2472], ["Pt", "2b", 0.5, 0, 0], ["Ir", "2c", 0.5, 0, 0.5], ["O", "4g", 0.2047, 0, 0], ["O", "4h", 0.2154, 0, 0.5], ["O", "8n", 0, 0.3136, 0.2547]], "relaxed_in": "r²SCAN", "starting_structure": "a calculated one from the Alexandria database"}, "values": {"log_moment_slope_with_log_volume": 0.29, "hydrostatic_bulk_modulus_GPa": 152}, "ground_state": {"method": "r²SCAN", "program": "dft", "energy_above_hull_meV_per_atom": 93, "magnetic_order": "antiferromagnetic", "kind_of_order_is_decided_in_this_method": false}, "notes_on_the_results": {"notes": ["With 2% less and more volume (steps of 0.02 in ln V), and the shape and atoms relaxed, in the same magnetic order, the pressure changes by +3.22 and −2.87 GPa, which is a bulk modulus of 152 GPa. Each 1% of volume changes a by 0.31%, b by 0.52% and c by 0.17%.", "The integral of the spin density's size, which is 0.15 μB per atom, changes by −0.68% when squeezed and by +0.47% when stretched, so d ln m/d ln V is 0.29.", "The remaining notes are on the crystal's structure and ground state.", "The magnetic order is undecided, since the lowest states are too close to rank with confidence."]}, "run_times": {"this_property": ["r²SCAN relaxation in a fixed cell, 7 runs (24 atoms, 320 k-points, spin-polarised): from 41 s (2 steps) to 84 s (4 steps) on 16 vCPUs (AMD EPYC), summing to 7.9 min."]}}